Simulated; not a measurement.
{"formula": "Ca2ZnCrN4", "space_group": "Pmn2_1", "property": "surface energy and band edges", "of": {"face": "(1 1 0)", "termination": "Zn, with N at 0.63 Å beneath it as cut"}, "method": {"name": "r²SCAN on a slab, with HSE06 for the band edges that are marked so", "program": "dft", "known_error": "In our tests on ten faces, ionisation energies were on average 0.4 eV off in HSE06 and 0.8 in r²SCAN, and up to 1.1 and 1.7 too low (MgO), and seven faces' affinities 0.3 and 0.4 eV off on average, and up to 0.9 and 1.2; the surface energy is untested."}, "notes": ["The cut parts a slightly buckled plane of atoms, and a face that ends in the whole plane can have very different values.", "The cut breaks 12.3 Ca–N (2.35 to 2.63 Å) and 4.1 Zn–N (2.01 Å) bonds per nm², for the two new faces together.", "The slab is bare and stoichiometric. A learned potential (PET-OMat) chose its cut and starting positions, from which r²SCAN relaxed it, with its middle held. A reconstruction may have been missed.", "The remaining notes are on the crystal's structure and ground state.", "The gap in r²SCAN is typically 20 to 30% too narrow, by our tests."], "values": {"surface_energy_J_per_m2": 0.91, "ionisation_energy_eV": 3.67, "electron_affinity_eV": 2.48, "ionisation_energy_hse06_eV": 4.01, "electron_affinity_hse06_eV": 2.04, "gap_at_face_eV": 1.18, "tensile_surface_stress_averaged_over_directions_N_per_m": 0.2, "outer_atoms_move_out_from_slab_middle_A": {"Zn": -0.43}}, "structure": {"cell": {"a": 6.658, "b": 5.703, "c": 5.57}, "sites": [["Ca", "4b", 0.2474, 0.2279, 0], ["Zn", "2a", 0, 0.7674, 0.0194], ["Cr", "2a", 0, 0.2055, 0.5236], ["N", "2a", 0, 0.0414, 0.2633], ["N", "2a", 0, 0.9977, 0.7478], ["N", "4b", 0.2215, 0.3647, 0.5513]], "relaxed_in": "r²SCAN", "starting_structure": "a calculated one from the Alexandria database", "slab": {"atoms": 80, "thickness_A": 21.7, "surface_cell": {"a": 5.57, "b": 8.77, "gamma": 90.0}}}, "ground_state": {"method": "r²SCAN", "program": "dft", "energy_above_hull_meV_per_atom": 48, "magnetic_order": "none"}, "run_times": {"this_property": ["The learned potential PET-OMat, first guess at the structure, which DFT may not use (16 atoms): 11 s on 4 vCPUs (AMD EPYC).", "The learned potential PET-OMat, screening and relaxations of candidate slabs, 4 runs (at most 128 atoms): from 2.6 min (1 face) to 11 min (12 faces) on 16 vCPUs (Intel Xeon), summing to 22 min.", "r²SCAN relaxation in a fixed cell, 3 runs (6 k-points, cell with vacuum): from 17 s (48 atoms, 4 steps) to 90 s (80 atoms, 5 steps) on 16 vCPUs, summing to 3.0 min.", "r²SCAN single point, 11 runs: from 16 s (48 atoms, 16 k-points, cell with vacuum) to 5.9 min (96 atoms, 40 k-points, cell with vacuum) on 16 vCPUs, summing to 20 min.", "r²SCAN single point, 5 runs: from 24 s (16 atoms, 80 k-points) to 41 s (16 atoms, 72 k-points) on 4 vCPUs, summing to 2.8 min.", "r²SCAN single point with band energies (80 atoms, 12 k-points, bands at 22 k-points, cell with vacuum): 72 s on 16 vCPUs (AMD EPYC).", "r²SCAN single point with band energies, 2 runs (16 atoms, bands at 1 k-point): 15 s (36 k-points) and 25 s (90 k-points) on 4 vCPUs (Intel Xeon).", "HSE06 single point with band energies (16 atoms, 90 k-points, bands at 5 k-points): 30 s on 16 vCPUs (AMD EPYC).", "HSE06 single point (48 atoms, 6 k-points, cell with vacuum): 86 s on 16 vCPUs (AMD EPYC).", "Together these used 13 vCPU-hours.", "These runs were for 5 cuts of its faces together."]}}